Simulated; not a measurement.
{"series": "Ions by the loss of H from MH2(NH2), in the gas", "what_changes": "the central atom, M", "about": "These values are gathered from the members' own records, and the series may have further members that aren't given here. A pair of members is compared in the methods that have both. The methods disagree on it if two put it in opposite orders, each by more than any stated margin, and it's otherwise too close to tell if one is within that margin. Signs are counted likewise. A percentage is null where the mean size is within the margin. Agreement between methods doesn't show that they're right.", "quantities": [{"quantity": "the threshold at 0 K of dissociative attachment, with the electron on what is lost, in eV"}, {"quantity": "the threshold at 0 K of dissociative ionisation, in eV", "methods_and_checks": ["A threshold is the least energy that an electron has to bring for the parts at rest, with no barrier or resonance calculated, and a negative one means that the step gives out energy. Single points in PySCF, in a triple-zeta basis with diffuse functions (quadruple zeta for CCSD(T)), on ωB97X-D3(BJ) structures, with a shared spin–orbit shift and, unless the value is vertical, zero-point energy. A member may never have been made. Each ion has the lowest form that any start reached. Other isomers weren't searched for, and may lie lower. The check that follows covers only the members that are marked as within it. On 16 measured thresholds of dissociative ionisation (of halomethanes, three hydrides and three carbonyls), ωB97M-V is off by a mean of 0.25 eV (2.1%), which passes the limit of 3% that was set beforehand, as do its trends."], "members": [{"member": "e⁻ + ScH2(NH2) → ScH(NH2)⁺ (rearranged) + H + 2 e⁻", "note": "ScH(NH2)⁺ has 1 stretched or broken Sc–H bond (2.88 Å) and 1 new N–H contact at a bonding distance (1.02 Å). So this value isn't comparable with an intact ion's. The methods disagree on the spin of ScH(NH2)⁺: the singlet is lower in r²SCAN-D4, by up to 0.06 eV. The relaxed ScH(NH2)⁺ is taken as the triplet in every method.", "ωB97M-V": 9.47, "PBE0-D3(BJ)": 9.23, "r²SCAN-D4": 9.4, "B2GP-PLYP-D3(BJ)": 9.43, "CCSD(T)": 9.74}, {"member": "e⁻ + YH2(NH2) → YH(NH2)⁺ + H + 2 e⁻", "ωB97M-V": 8.86, "PBE0-D3(BJ)": 8.67, "r²SCAN-D4": 8.7, "B2GP-PLYP-D3(BJ)": 8.74, "CCSD(T)": 8.88}, {"member": "e⁻ + LaH2(NH2) → LaH(NH2)⁺ + H + 2 e⁻", "ωB97M-V": 8.14, "PBE0-D3(BJ)": 8.01, "r²SCAN-D4": 8.04, "B2GP-PLYP-D3(BJ)": 8.01, "CCSD(T)": 8.1}, {"member": "e⁻ + BH2(NH2) → BH(NH2)⁺ + H + 2 e⁻", "ωB97M-V": 11.34, "PBE0-D3(BJ)": 11.38, "r²SCAN-D4": 11.4, "B2GP-PLYP-D3(BJ)": 11.33, "CCSD(T)": 11.44}, {"member": "e⁻ + AlH2(NH2) → AlH(NH2)⁺ + H + 2 e⁻", "ωB97M-V": 10.43, "PBE0-D3(BJ)": 10.39, "r²SCAN-D4": 10.49, "B2GP-PLYP-D3(BJ)": 10.39, "CCSD(T)": 10.52}, {"member": "e⁻ + GaH2(NH2) → GaH(NH2)⁺ + H + 2 e⁻", "ωB97M-V": 10.22, "PBE0-D3(BJ)": 10.15, "r²SCAN-D4": 10.29, "B2GP-PLYP-D3(BJ)": 10.17, "CCSD(T)": 10.32}, {"member": "e⁻ + InH2(NH2) → InH(NH2)⁺ + H + 2 e⁻", "note": "InH(NH2)⁺ keeps 1 imaginary mode, of up to 73i cm⁻¹, which pushing the atoms that way didn't remove.", "ωB97M-V": 9.69, "PBE0-D3(BJ)": 9.56, "r²SCAN-D4": 9.67, "B2GP-PLYP-D3(BJ)": 9.58, "CCSD(T)": 9.72}, {"member": "e⁻ + SiH2(NH2) → SiH(NH2)⁺ + H + 2 e⁻", "ωB97M-V": 10.53, "PBE0-D3(BJ)": 10.58, "r²SCAN-D4": 10.63, "B2GP-PLYP-D3(BJ)": 10.51, "CCSD(T)": 10.64}, {"member": "e⁻ + GeH2(NH2) → GeH(NH2)⁺ + H + 2 e⁻", "ωB97M-V": 10.35, "PBE0-D3(BJ)": 10.35, "r²SCAN-D4": 10.44, "B2GP-PLYP-D3(BJ)": 10.3, "CCSD(T)": 10.44}, {"member": "e⁻ + SnH2(NH2) → SnH(NH2)⁺ + H + 2 e⁻", "ωB97M-V": 9.98, "PBE0-D3(BJ)": 9.91, "r²SCAN-D4": 9.99, "B2GP-PLYP-D3(BJ)": 9.85, "CCSD(T)": 10.0}, {"member": "e⁻ + PH2(NH2) → PH(NH2)⁺ + H + 2 e⁻", "ωB97M-V": 10.47, "PBE0-D3(BJ)": 10.55, "r²SCAN-D4": 10.59, "B2GP-PLYP-D3(BJ)": 10.44, "CCSD(T)": 10.52}, {"member": "e⁻ + AsH2(NH2) → AsH(NH2)⁺ + H + 2 e⁻", "ωB97M-V": 10.22, "PBE0-D3(BJ)": 10.24, "r²SCAN-D4": 10.3, "B2GP-PLYP-D3(BJ)": 10.14, "CCSD(T)": 10.24}, {"member": "e⁻ + SbH2(NH2) → SbH(NH2)⁺ + H + 2 e⁻", "ωB97M-V": 9.93, "PBE0-D3(BJ)": 9.88, "r²SCAN-D4": 9.93, "B2GP-PLYP-D3(BJ)": 9.78, "CCSD(T)": 9.89}], "agreement": {"margin": 0.05, "all methods": {"on_each_member's_sign": {"agree": 13, "disagree": 0}, "on_each_pair's_order": {"agree": 72, "disagree": 1, "too_close_to_tell": 5}}, "PBE0-D3(BJ) against ωB97M-V": {"on_each_member's_sign": {"agree": 13, "disagree": 0}, "on_each_pair's_order": {"agree": 73, "disagree": 0, "too_close_to_tell": 5}, "mean_difference": -0.0562, "mean_absolute_difference_as_percent_of_the_mean_size": 0.9, "mean_absolute_difference_in_changes_between_members_as_percent_of_their_mean_size": 12.7}, "r²SCAN-D4 against ωB97M-V": {"on_each_member's_sign": {"agree": 13, "disagree": 0}, "on_each_pair's_order": {"agree": 73, "disagree": 0, "too_close_to_tell": 5}, "mean_difference": 0.0185, "mean_absolute_difference_as_percent_of_the_mean_size": 0.7, "mean_absolute_difference_in_changes_between_members_as_percent_of_their_mean_size": 10.9}, "B2GP-PLYP-D3(BJ) against ωB97M-V": {"on_each_member's_sign": {"agree": 13, "disagree": 0}, "on_each_pair's_order": {"agree": 75, "disagree": 0, "too_close_to_tell": 3}, "mean_difference": -0.0738, "mean_absolute_difference_as_percent_of_the_mean_size": 0.7, "mean_absolute_difference_in_changes_between_members_as_percent_of_their_mean_size": 6.3}, "CCSD(T) against ωB97M-V": {"on_each_member's_sign": {"agree": 13, "disagree": 0}, "on_each_pair's_order": {"agree": 74, "disagree": 0, "too_close_to_tell": 4}, "mean_difference": 0.0631, "mean_absolute_difference_as_percent_of_the_mean_size": 0.8, "mean_absolute_difference_in_changes_between_members_as_percent_of_their_mean_size": 9.7}}}, {"quantity": "the threshold at 0 K of dissociative attachment, with the electron on what remains, in eV"}]}